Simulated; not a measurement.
{"formula": "Ce4O4Se3", "space_group": "C2/m", "property": "a calculation that gave no result", "of": {"calculation": "small strains"}, "method": {"name": "small strains, for the crystal as relaxed in r²SCAN", "program": "The DFT code for the ground state"}, "notes": ["The remaining notes are on the crystal's structure and ground state.", "A real form can lie above another if it is made at high pressure or temperature. DFT can also misrank two forms, as r²SCAN puts rutile above anatase, and hcp Co above bcc.", "r²SCAN leaves the 4f electron of trivalent Ce at the Fermi level, which can make an insulator a metal. A partly filled 4f shell has several states in r²SCAN, and a calculation can end in one that is up to 0.1 eV per atom above the lowest.", "Without a U, r²SCAN can turn an insulating oxide or halide with moments into a metal.", "r²SCAN can give a metal moments that are too large, or that the real one lacks, and can choose the wrong order."], "caution": "The crystal's structure or ground state is in some doubt; see the notes after the results.", "structure": {"cell": {"a": 12.915, "b": 4.02, "c": 8.519, "beta": 92.91}, "sites": [["Ce", "4i", 0.3333, 0, 0.8736], ["Ce", "4i", 0.3454, 0, 0.3915], ["O", "4i", 0.2466, 0, 0.6213], ["O", "4i", 0.2673, 0, 0.1298], ["Se", "2a", 0, 0, 0], ["Se", "4i", 0.0257, 0, 0.3282]], "relaxed_in": "r²SCAN", "starting_structure": "a measured one from the Crystallography Open Database"}, "ground_state": {"method": "r²SCAN", "program": "dft", "energy_above_hull_meV_per_atom": 57, "magnetic_order": "ferromagnetic", "kind_of_order_is_decided_in_this_method": false}, "notes_on_the_results": {"notes": ["A strained cell's electrons did not reach self-consistency.", "The remaining notes are on the crystal's structure and ground state.", "The crystal's relaxation began in space group Amm2 with 11 atoms in the primitive cell, and didn't keep that symmetry.", "The crystal lies 57 meV per atom above another structure of this formula, one built by analogy in space group Pbam.", "The magnetic order is undecided, since the lowest states are too close to rank with confidence."]}, "run_times": {"this_calculation": ["r²SCAN relaxation in a fixed cell for the elastic constants, with its SCF unconverged, 14 runs (22 atoms, 252 k-points, spin-polarised): 24 to 69 min each on 16 vCPUs (AMD EPYC), summing to 9.3 h."]}}